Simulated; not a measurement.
{"formula": "SrCu2Au4", "space_group": "I4/mmm", "property": "optical response and colour of a metal", "method": {"name": "r²SCAN", "program": "dft", "known_error": "In our tests on 21 metals, its reflectance near 633 nm missed the measured one by 4 percentage points in the median, but by 19 to 28 in copper, TiN and AuAl₂, and in an earlier test by 38 in VN."}, "notes": ["The spectrum is that of independent particles, without local fields or spin–orbit coupling. The free electrons' damping isn't calculated, but taken as 0.1 eV. The transitions between bands are smeared by 0.1 eV, and their lifetimes, which would smooth peaks and dips, are left out.", "A reflectance is a flat surface's at normal incidence, and the colour is that of its mirror reflection in daylight. They and ε are means over polarisations. The film is free-standing and has that mean ε, and the sunlight is AM1.5G. The sphere is far smaller than the wavelength, and a value for a range is a mean over photon energy.", "r²SCAN puts the filled d bands of Cu and Au too high, so any transitions from them begin too low, in a true metal by some tenths of an eV.", "The lowest plasmon is taken as the first energy at which ε₁ rises through zero with an ε₂ under 2, or under 5 if that zero is sharp."], "values": {"unscreened_plasma_energy_of_free_electrons_eV": 5.33, "least_unscreened_plasma_energy_over_polarisations_eV": 4.94, "polarisation_of_plasmon_and_onset": "across c", "lowest_plasmon_eV": null, "interband_onset_eV": null, "reflectance_percent": {"450 nm": 54, "550 nm": 58, "633 nm": 69, "650 nm": 70}, "permittivity_at_633_nm": {"ε1": -12, "ε2": 13}, "interband_ε2": {"0.5 eV": 22, "0.75 eV": 26, "1 eV": 39, "1.25 eV": 31, "1.5 eV": 33, "2 eV": 12, "3 eV": 8.1, "5 eV": 5.0}, "plasmonic_quality_−ε1/ε2_at_633_nm": 0.89, "colour_CIELAB": {"L*": 82, "a*": 4, "b*": 6, "C*": 7}, "sunlight_absorbed_by_an_opaque_piece_percent": 34, "daylight_through_a_10_nm_film_percent": 32, "width_of_hyperbolic_range_eV": 0.0, "absorption_of_a_small_sphere_in_water_um2_per_um3": {"400 to 700 nm": 24, "700 to 1350 nm": 4.1}, "mean_interband_ε2_from_800_to_2500_nm": 31}, "structure": {"cell": {"a": 7.031, "c": 5.223}, "sites": [["Sr", "2a", 0, 0, 0], ["Cu", "4d", 0, 0.5, 0.25], ["Au", "8h", 0.3013, 0.3013, 0]], "relaxed_in": "r²SCAN", "starting_structure": "a calculated one from the Alexandria database"}, "ground_state": {"method": "r²SCAN", "program": "dft", "energy_above_hull_meV_per_atom": 75, "magnetic_order": "none"}, "notes_on_the_results": {"notes": ["The free electrons' plasma energy is 5.33 eV (5.5 across c and 4.9 along c). The plasmon is given for light polarised across c, where the crystal conducts best. That polarisation's ε₁ first rises through zero at 7.17 eV, but with an ε₂ of 2.7 that is too damped to count as a plasmon. With such a loss a zero counts only if its width is under a fifth of its energy, and this one's width is 2.78 eV. That polarisation has no plasmon up to 23 eV.", "Up to 8 eV, the mean ε₂ of the transitions between bands has a local peak of 39 at 1.0 eV. For light polarised across c, the ε₂ of the transitions between bands is already over 1 at 0.3 eV, the lowest energy that is looked at, so no onset is given.", "The absorption of a small sphere of it in water has no strong, clear peak between 0.5 and 5 eV, but rises to 86 μm² per μm³ by 5 eV. The sphere's plasmon needs ε₁ near −3.5 and a small ε₂.", "From 7.65 eV to 8 eV, the highest that is looked at, ε₁ is negative for one polarisation and positive for another, and that is the widest of several such stretches. But to count as hyperbolic it has to be larger in size than ε₂ in both, and no such range is 0.05 eV wide. Within that stretch it comes nearest at 7.96 eV, where ε is −0.23 + 2.7i across c and 0.16 + 2.5i along c."]}, "run_times": {"this_property": ["r²SCAN single point with independent-particle optics (7 atoms, 500 k-points, 250-point k-mesh for the optics, 107 bands, k·p interpolation between the k-points): 1.7 min on 4 vCPUs (Intel Xeon)."]}}